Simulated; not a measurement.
{"property": "migration barrier of a dopant or an impurity", "host": "TaN", "host_structure": "WC-type", "guest": "Zn", "defect": "Zn on a site of Ta, paired with a vacancy of Ta", "definition": "The highest point of the lowest path that was found on which the guest can travel without end in at least one direction, counted from the defect's lowest form (a form is a relaxed local minimum). As for diffusion in equilibrium, the path needn't pass through that form, though a guest that starts there has to get out of it first. Only paths on which the vacancy stays within 4.2 Å of the guest's site count, so the path has any way that the vacancy needs round the guest as well as their exchange. At most one host atom may be on a site of another element, and it has to stay near the guest. It leaves out the energy to form the vacancy.", "method": "Plane-wave PAW DFT in our DFT code, on the host's r²SCAN lattice, with the supercell fixed and all atoms free. Forms were relaxed from many starts and joined by climbing-image elastic bands, in r²SCAN at 420 eV, in 96 sites with 2×2×2 k-points. In all it took 15 relaxations and 18 bands in r²SCAN. r²SCAN's barrier is from single points on the deciding structures, at 520 eV with 5×5×4 k-points. It has no spin polarisation. There is no zero-point, thermal, spin–orbit or added dispersion term.", "known_errors": "r²SCAN missed 10 measured activation energies of solutes in Cu and Al by 0.23 eV on average (at worst 0.56 too low). No other host was checked. The search can miss a lower form or path. A second one, with other random starts and twice the effort, moved 3 of 97 barriers by over 0.1 eV. VASP, on the same structures, came within 0.02 eV of 18 r²SCAN barriers of closed-shell defects in hosts with a gap, on average, and 0.11 at worst.", "migration_barrier_eV": {"r2SCAN": 3.06}, "r2SCAN_barrier_is_for_travel": "within the (0 0 1) plane", "highest_hop_in_which_the_guest_moves": {"top_over_the_lowest_form_eV": {"r2SCAN": 1.0}, "top_over_its_own_lower_end_in_r2SCAN_as_relaxed_eV": 1.0}, "directions": {"about": "These are r²SCAN's as relaxed, and those by extent count from form A. Directions and planes are in the conventional cell, and stand for their equivalents, which together may span more dimensions than one path does. All but the lowest had a lighter search, and so are upper bounds.", "r2SCAN_barriers_by_extent_of_travel_eV": {"within the (0 0 1) plane": 3.0, "in all three dimensions": 4.5}}, "path": {"about": "Structures and energies here are r²SCAN's as relaxed, before the final single points, and energies count from form A. A letter stands for all of a form's copies by symmetry, and a hop may be taken either way. Up to five of the lowest forms are listed, with those on the path. Other atoms than those named may lie well off their sites.", "forms": {"A": {"r2SCAN_energy_eV": 0.0, "is": "Zn on a site of Ta, with a site of Ta empty 2.9 Å from its own. Nearest to the guest are 6 N at 2.24 to 2.34 Å and 1 Ta at 2.76 Å."}, "B": {"r2SCAN_energy_eV": 0.42, "is": "Zn between the sites, which leaves two sites empty, 2.9 Å apart. Nearest to the guest are 3 N at 1.91 to 1.92 Å."}, "C": {"r2SCAN_energy_eV": 0.9, "is": "Zn on a site of Ta, with a site of Ta empty 4.1 Å from its own. Nearest to the guest are 6 N at 2.20 to 2.36 Å."}, "D": {"r2SCAN_energy_eV": 2.48, "is": "Zn 0.5 Å from a site of Ta, with a site of Ta empty 2.9 Å from its own. Nearest to the guest are 2 N at 2.00 Å, 1 Ta at 2.47 Å and 4 N at 2.48 to 2.49 Å."}, "E": {"r2SCAN_energy_eV": 5.09, "is": "Zn between the sites, which leaves two sites empty, 2.9 Å apart. Nearest to the guest are 3 N at 2.03 to 2.22 Å."}}, "hops": [{"hop": 1, "between": ["A", "D"], "largest_moves": "Ta by 1.6 Å and Zn by 0.5 Å", "r2SCAN_energies_along_it_eV": [0.0, 0.68, 2.15, 2.65, 2.48]}, {"hop": 2, "between": ["A", "A"], "largest_moves": "Ta by 2.7 Å", "r2SCAN_energies_along_it_eV": [0.0, 1.12, 2.62, 3.0, 2.78, 1.79, 0.56, 0.04], "is_the_highest": true}, {"hop": 3, "between": ["A", "A"], "largest_moves": "Zn by 2.9 Å", "r2SCAN_energies_along_it_eV": [0.0, 0.26, 0.79, 1.0, 0.87, 0.55, 0.2, 0.03]}], "a_sequence_of_hops_that_repeats": [1, 1, 2, 3], "at_the_highest_saddle": "Nearest to the guest are 6 N at 2.27 to 2.32 Å and 2 Ta at 2.80 Å."}, "r2SCAN_as_relaxed_by_sites_in_the_supercell_eV": {"96": 3.0}, "structures": {"about": "The cells are the host's r²SCAN ones. The atoms are those within 4.5 Å of the guest, in Å from it, as r²SCAN relaxed them. The saddle needn't lie beside the lowest form.", "space_group": "P-6m2 (187)", "conventional_cell_ang": [[2.936, 0.0, 0.0], [-1.468, 2.543, 0.0], [0.0, 0.0, 2.885]], "supercell_ang": [[0.0, -10.171, 0.0], [-8.808, 5.085, 0.0], [0.0, 0.0, -11.538]], "lowest_form": ["Zn 0.00 0.00 0.00", "N 1.43 -0.85 -1.51", "N 1.43 -0.85 1.51", "N -1.54 -0.82 1.49", "N -1.54 -0.82 -1.49", "N 0.02 1.83 1.46", "N 0.02 1.83 -1.46", "Ta 1.45 -2.35 0.00", "Ta -0.01 0.06 2.84", "Ta -0.01 0.06 -2.84", "Ta -1.50 -2.48 0.00", "Ta -2.93 0.04 0.00", "Ta -1.45 2.60 0.00", "Ta 1.48 2.61 0.00", "N -0.01 -3.32 1.43", "N -0.01 -3.32 -1.43", "N -2.92 1.74 1.42", "N -2.92 1.74 -1.42", "N 2.92 1.87 1.47", "N 2.92 1.87 -1.47", "Ta 2.93 0.06 2.75", "Ta 2.93 0.06 -2.75", "Ta 1.46 -2.47 2.88", "Ta 1.46 -2.47 -2.88", "Ta -1.49 -2.48 2.88", "Ta -1.49 -2.48 -2.88", "Ta -2.94 0.06 2.88", "Ta -2.94 0.06 -2.88", "Ta -1.45 2.61 2.88", "Ta -1.45 2.61 -2.88", "Ta 1.47 2.63 2.88", "Ta 1.47 2.63 -2.88"], "highest_saddle": ["Zn 0.00 0.00 0.00", "N 0.14 1.71 -1.48", "N 0.14 1.71 1.48", "N -1.42 -0.98 -1.48", "N -1.42 -0.98 1.48", "N 1.50 -0.87 1.54", "N 1.50 -0.87 -1.54", "Ta -1.29 2.49 0.00", "Ta -2.80 -0.13 0.00", "Ta 0.09 -0.05 -2.86", "Ta 0.09 -0.05 2.86", "Ta 2.55 -1.44 0.00", "Ta 1.60 2.53 0.00", "Ta -1.39 -2.65 0.00", "N -2.75 1.59 -1.46", "N -2.75 1.59 1.46", "N 3.01 1.75 -1.48", "N 3.01 1.75 1.48", "N -0.01 -3.48 -1.48", "N -0.01 -3.48 1.48", "Ta -1.35 2.49 -2.89", "Ta -1.35 2.49 2.89", "Ta -2.83 -0.08 -2.89", "Ta -2.83 -0.08 2.89", "Ta 1.55 -2.60 -2.81", "Ta 1.55 -2.60 2.81", "Ta 3.03 -0.04 -2.81", "Ta 3.03 -0.04 2.81", "Ta 1.57 2.52 -2.88", "Ta 1.57 2.52 2.88", "Ta -1.39 -2.62 -2.88", "Ta -1.39 -2.62 2.88"]}, "warnings_in_any_run_including_those_set_aside": {"cutoff_below_recommended": "The cutoff of 420 eV is below the recommended 500 eV.", "neb_end_point": "The last end point has a residual force of 0.114 eV/Å, so the barrier from this end point is underestimated.", "neb_electronic_states": "The barrier may be based on energies from two different electronic states."}, "run_times": ["a stretch of the search, which is many r²SCAN relaxations and elastic bands, in our DFT code, 3 runs (95 atoms): 652 to 6,483 s each on 16 vCPUs (AMD EPYC).", "r²SCAN single point, at the higher cutoff and on the finer mesh, in our DFT code, 3 runs (95 atoms): 268 to 290 s each on 16 vCPUs (AMD EPYC)."]}